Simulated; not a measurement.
{"formula": "Ca2Ni3RhSn4", "space_group": "P-4m2", "property": "Mössbauer parameters", "of": {"nucleus": "119Sn"}, "method": {"name": "r²SCAN", "program": "dft", "known_error": "In our tests its isomer shifts missed 27 measured ones by 0.12 mm/s on average, and its splittings were typically a quarter off, and too large for tin(II)."}, "notes": ["The parameters are for atoms at rest. Velocities are for the γ ray of 23.87 keV. The splitting has the sign of eQVzz, for the excited level's tabulated quadrupole moment Q of −132 mb (Stone, IAEA, INDC(NDS)-0833, 2021). A site's number counts its element's sites in the structure's order.", "The hyperfine field rests on the calculated magnetic order, leaves out its orbital and dipolar parts, and isn't given as a value. At Sb in Pd₂MnSb it was 15% too large (Phys. Rev. C 13, OSTI 7362589).", "The isomer shift is against CaSnO₃ or SnO₂, from the density at the nucleus by a straight line that is fitted to the measured shifts of 27 sites. How well it ranks similar crystals hasn't been tested.", "Spin–orbit coupling is left out, which can move the gradients at and beside Sn. In our tests it moved some heavy elements' by next to nothing, and Bi's in Bi₂Se₃ by over half.", "The gradients are those of the magnetic state, whose order, uneven filling of the orbitals or slight distortion can give a site a gradient or an asymmetry that the structure's symmetry forbids."], "caution": "The crystal's structure or ground state is in some doubt; see the notes after the results.", "values": {"sites": {"Sn1": {"isomer_shift_mm_per_s": 1.71, "quadrupole_splitting_mm_per_s": 1.03, "Vzz_1e21_V_per_m2": -12.5, "asymmetry": 0, "Vzz_axis": "along c", "contact_hyperfine_field_T": null}, "Sn2": {"isomer_shift_mm_per_s": 1.7, "quadrupole_splitting_mm_per_s": 0.98, "Vzz_1e21_V_per_m2": -11.9, "asymmetry": 0, "Vzz_axis": "along c", "contact_hyperfine_field_T": null}, "Sn3": {"isomer_shift_mm_per_s": 1.74, "quadrupole_splitting_mm_per_s": -0.5, "Vzz_1e21_V_per_m2": 5.58, "asymmetry": 0.74, "Vzz_axis": "at right angles to c", "contact_hyperfine_field_T": null}}, "mean_isomer_shift_mm_per_s": 1.72}, "structure": {"cell": {"a": 4.346, "c": 10.578}, "sites": [["Ca", "2g", 0, 0.5, 0.2474], ["Ni", "1a", 0, 0, 0], ["Ni", "2g", 0, 0.5, 0.6302], ["Rh", "1b", 0.5, 0.5, 0], ["Sn", "1c", 0.5, 0.5, 0.5], ["Sn", "1d", 0, 0, 0.5], ["Sn", "2g", 0, 0.5, 0.867]], "relaxed_in": "r²SCAN", "starting_structure": "a calculated one from the Alexandria database"}, "ground_state": {"method": "r²SCAN", "program": "dft", "energy_above_hull_meV_per_atom": 37, "magnetic_order": "ferromagnetic", "kind_of_order_is_decided_in_this_method": false}, "notes_on_the_results": {"notes": ["At Sn1 the calculation gives a contact hyperfine field of +0.1 T, counted as positive along the crystal's net spin moment.", "At Sn2 the calculation gives a contact hyperfine field of −0.3 T, counted as positive along the crystal's net spin moment.", "At Sn3 the calculation gives a contact hyperfine field of +1.8 T, counted as positive along the crystal's net spin moment.", "By Löwdin's projections, Sn1's valence shell holds 1.41 s and 2.98 p electrons, of which the p orbital along the axis of Vzz holds 1.17 electrons, and the two across it 0.91 each on average; Sn2's valence shell holds 1.40 s and 2.97 p electrons, of which the p orbital along the axis of Vzz holds 1.16 electrons, and the two across it 0.91 each on average; Sn3's valence shell holds 1.44 s and 3.05 p electrons, of which the p orbital along the axis of Vzz holds 1.03 electrons, and the two across it 1.01 each on average. These counts move charge from anions to cations, so they compare only between sites with like neighbours, and to about 0.03 electron. In our tests such counts followed large changes of a gradient, but not always those of about 10%. In a few test crystals an s electron was worth about +3.6 mm/s of shift, and a p electron −0.4.", "The remaining notes are on the crystal's structure and ground state.", "The magnetic order is undecided, since the lowest states are too close to rank with confidence. DFT often gives a metal weak moments that the real one lacks, so this one's may not be real."]}, "run_times": {"this_property": ["r²SCAN single point with electric field gradients, 2 runs (10 atoms, spin-polarised): 79 s (968 k-points) and 1.9 min (1,960 k-points) on 16 vCPUs (AMD EPYC).", "r²SCAN single point (10 atoms, 512 k-points, spin-polarised): 59 s on 16 vCPUs (AMD EPYC).", "Together these used 67 vCPU-minutes."]}}